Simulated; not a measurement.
{"formula": "Ca2SnTe3", "space_group": "Immm", "property": "Seebeck coefficient against doping and temperature", "of": {"carriers": "holes"}, "method": {"name": "Boltzmann equation at a constant relaxation time, on HSE06's bands with spin–orbit coupling, as our own script fitted them to its levels and r²SCAN's", "program": "The DFT code and BoltzTraP2 26.3.1", "known_error": "In our only tests with gaps over 1 eV in r²SCAN, on three oxides and TiCoSb, whose gaps reach 2.2 eV, it fell short of all 14 measured coefficients, typically by a third."}, "notes": ["BoltzTraP2 interpolated the bands from 583 k-points that symmetry leaves distinct, and misses further points near the edges by about 1 meV.", "Each mass is that of one parabolic band with as many holes and the same conductivity or Seebeck coefficient.", "While one sign of carrier conducts, the coefficient depends on how the relaxation time changes with energy, and not on its length. The second set of values has scattering in proportion to the density of states, which in doped crystals missed measurements by more, nearly always falling short, and sometimes had the wrong sign.", "The highest power factor is sought among the dopings of 10¹⁷ to 10²¹ per cm³ that give the coefficient the carriers' own sign, and leave the Fermi level within 0.5 eV of the gap.", "Doping only moves the Fermi level in the static crystal's bands, which is crude at 10²¹ per cm³. Phonon drag and polarons are left out, and whether the crystal can be so doped or so heated isn't calculated.", "The remaining notes are on the crystal's structure and ground state.", "The gap in r²SCAN+rVV10 is typically 20 to 30% too narrow, by our tests."], "caution": "Some of these results are doubtful; see the notes after them.", "values": {"net_doping_per_cm3": [1e+18, 1e+19, 1e+20, 1e+21], "seebeck_coefficient_microvolt_per_K": {"300 K": [589, 393, 212, 39], "600 K": [668, 470, 273, 69], "900 K": [694, 497, 298, 92]}, "seebeck_coefficient_with_scattering_by_density_of_states_microvolt_per_K": {"300 K": [516, 321, 150, 56], "600 K": [640, 442, 254, 72], "900 K": [680, 484, 287, 83]}, "seebeck_coefficient_by_axis_microvolt_per_K": {"a": {"300 K": [570, 372, 182, 39], "600 K": [650, 452, 257, 110], "900 K": [718, 521, 327, 173]}, "b": {"300 K": [595, 399, 218, 39], "600 K": [672, 473, 276, 68], "900 K": [694, 497, 297, 88]}, "c": {"300 K": [518, 320, 131, 29], "600 K": [604, 406, 214, 96], "900 K": [680, 482, 291, 167]}}, "conductivity_over_relaxation_time_1e18_per_ohm_m_s": {"300 K": [0.09, 0.9, 9.0, 86], "600 K": [0.088, 0.88, 8.7, 79], "900 K": [0.082, 0.82, 8.1, 71]}, "conductivity_over_relaxation_time_by_axis_1e18_per_ohm_m_s": {"a": {"300 K": [0.0075, 0.075, 0.73, 4.1], "600 K": [0.006, 0.06, 0.58, 4.6], "900 K": [0.0056, 0.056, 0.55, 5.5]}, "b": {"300 K": [0.24, 2.4, 25, 250], "600 K": [0.25, 2.5, 25, 230], "900 K": [0.23, 2.3, 23, 200]}, "c": {"300 K": [0.019, 0.19, 1.5, 4.3], "600 K": [0.01, 0.1, 0.89, 4.8], "900 K": [0.0077, 0.077, 0.73, 5.9]}}, "undoped_seebeck_coefficient_microvolt_per_K": {"900 K": -313}, "undoped_seebeck_coefficient_with_scattering_by_density_of_states_microvolt_per_K": {"900 K": -563}, "undoped_seebeck_coefficient_by_axis_microvolt_per_K": {"a": {"900 K": -219}, "b": {"900 K": -326}, "c": {"900 K": 353}}, "undoped_conductivity_over_relaxation_time_1e18_per_ohm_m_s": {"900 K": 0.0035}, "undoped_conductivity_over_relaxation_time_by_axis_1e18_per_ohm_m_s": {"a": {"900 K": 0.00022}, "b": {"900 K": 0.01}, "c": {"900 K": 0.00017}}, "undoped_carriers_of_each_sign_per_cm3": {"900 K": 1.4e+16}, "fermi_level_below_the_valence_band_top_eV": {"300 K": [-0.11, -0.05, 0.02, 0.17], "600 K": [-0.27, -0.15, -0.03, 0.17], "900 K": [-0.46, -0.28, -0.09, 0.16]}, "conductivity_mass_in_electron_masses": {"300 K": [0.31, 0.31, 0.31, 0.33], "600 K": [0.32, 0.32, 0.32, 0.36], "900 K": [0.34, 0.34, 0.35, 0.4]}, "seebeck_mass_in_electron_masses": {"300 K": [2.1, 2.1, 2.3, 1.3], "600 K": [1.9, 1.9, 1.9, 1.2], "900 K": [1.6, 1.6, 1.5, 1.1]}, "highest_power_factor_over_relaxation_time_1e10_W_per_m_K2_s": {"300 K": 52, "600 K": 83, "900 K": 97}, "doping_at_that_power_factor_per_cm3": {"300 K": 3e+20, "600 K": 3e+20, "900 K": 4e+20}, "seebeck_coefficient_at_that_power_factor_microvolt_per_K": {"300 K": 140, "600 K": 178, "900 K": 186}, "gap_of_these_bands_eV": 1.51}, "structure": {"cell": {"a": 4.493, "b": 6.347, "c": 13.545}, "sites": [["Ca", "4i", 0, 0, 0.3342], ["Sn", "2a", 0, 0, 0], ["Te", "2d", 0.5, 0, 0.5], ["Te", "4j", 0.5, 0, 0.1673]], "relaxed_in": "r²SCAN+rVV10", "starting_structure": "a calculated one from the Alexandria database"}, "ground_state": {"method": "r²SCAN+rVV10", "program": "dft", "energy_above_hull_meV_per_atom": 27, "magnetic_order": "none"}, "notes_on_the_results": {"notes": ["The bands are r²SCAN's, corrected by a fit to HSE06's own levels at 43 k-points. Near the edges the fit misses a point that is left out of it by about 3 meV, on average.", "The bands have a gap of 1.51 eV, against a gap of 1.27 eV in r²SCAN with spin–orbit coupling.", "Within 0.3 eV of their top, the valence bands have maxima at the zone-boundary point k = (0, 0.5, 0.5) (2 valleys) and at the zone-boundary point k = (0.5, 0.5, 0.5) (one valley, 0.07 eV lower). Here k is in the reciprocal axes of the conventional cell. Valleys with a barrier of under 15 meV between them count as one.", "The undoped values hang on the gap, and the coefficient above all on the assumption that electrons and holes have the same relaxation time. At 900 K they hold only for a perfect crystal, since a real one's defects can outnumber so few carriers. At 300 and 600 K the gap is too wide for the sums to give them.", "The values without an axis are for grains of all orientations side by side. It can conduct under 5% as well along a and along c as it does at best, so the coefficient there is of little use."]}, "run_times": {"this_property": ["r²SCAN single point, 2 runs (6 atoms): 6 s (48 k-points) and 12 s (192 k-points) on 4 vCPUs (AMD EPYC).", "r²SCAN single point with band energies, 4 runs (6 atoms, 48 k-points): from 9 s (bands at 55 k-points) to 14 s (bands at 78 k-points) on 4 vCPUs (AMD EPYC), summing to 42 s.", "r²SCAN+SOC single point with band energies, 7 runs (6 atoms, 48 k-points): from 19 s (bands at 42 k-points) to 44 s (bands at 133 k-points) on 16 vCPUs (Intel Xeon), summing to 2.9 min.", "r²SCAN+SOC single point with band energies, 2 runs (6 atoms, 48 k-points): 13 s (bands at 9 k-points) and 29 s (bands at 11 k-points) on 4 vCPUs (Intel Xeon).", "Gaussian-process model of a hybrid's correction to the bands, 3 runs: 1 s each on 4 vCPUs (Intel Xeon), summing to 3 s.", "HSE06+SOC single point with band energies, 2 runs (6 atoms, 32 k-points, light settings): 78 s (bands at 14 k-points) and 2.0 min (bands at 18 k-points) on 16 vCPUs (Intel Xeon).", "BoltzTraP2, band interpolation and Boltzmann transport (6 atoms, 6 bands, 583 irreducible k-points): 14 s on 4 vCPUs (Intel Xeon).", "BoltzTraP2, band interpolation and search for valleys (6 atoms, 6 bands, 583 irreducible k-points): 12 s on 4 vCPUs (Intel Xeon).", "Together these used 1.8 vCPU-hours."]}}